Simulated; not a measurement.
{"formula": "KInS2", "space_group": "C2/c", "property": "Bader charges", "method": {"name": "r²SCAN+rVV10, with Bader's analysis of the density", "program": "our DFT code", "known_error": "In our tests on over 100 crystals, our DFT code's and VASP's mean charges of an element differed by 0.01 e in the median, and by about 0.3 e at most, in perchlorates, where our DFT code's match a calculation with all the electrons."}, "notes": ["A Bader charge is not an oxidation state: in a salt it's usually smaller, and in an alloy it also counts how the atoms share the space.", "Our own script averages the atoms' charges, and gives any maximum of the density on a bond between two like atoms of a non-metal or metalloid to those atoms.", "The remaining notes are on the crystal's structure and ground state.", "The gap in r²SCAN+rVV10 is typically 20 to 30% too narrow, by our tests."], "values": {"mean_charges_e": {"K": 0.84, "In": 1.32, "S": -1.08}, "mean_basin_volumes_Å3": {"K": 21.7, "In": 18.7, "S": 35.3}}, "structure": {"cell": {"a": 10.991, "b": 10.99, "c": 14.999, "beta": 101.72}, "sites": [["K", "8f", 0.0412, 0.1966, 0.3819], ["K", "8f", 0.2089, 0.4506, 0.1195], ["In", "8f", 0.0992, 0.1827, 0.6549], ["In", "8f", 0.1497, 0.4309, 0.8479], ["S", "4e", 0, 0.4336, 0.25], ["S", "4e", 0, 0.9536, 0.25], ["S", "8f", 0.0443, 0.3146, 0.9494], ["S", "8f", 0.2008, 0.0627, 0.5522], ["S", "8f", 0.2387, 0.1959, 0.2447]], "relaxed_in": "r²SCAN+rVV10", "starting_structure": "a measured one from the Crystallography Open Database"}, "ground_state": {"method": "r²SCAN+rVV10", "program": "our DFT code", "energy_above_hull_meV_per_atom": 0, "magnetic_order": "none"}, "run_times": {"this_property": ["Our DFT code, r²SCAN+rVV10 single point with Bader charges (32 atoms, 48 k-points): 32 s on 16 vCPUs (AMD EPYC)."]}}